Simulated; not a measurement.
{"formula": "AuBS2", "space_group": "C2/c", "property": "Seebeck coefficient against doping and temperature", "of": {"carriers": "electrons"}, "method": {"name": "Boltzmann equation at a constant relaxation time, on HSE06's bands with spin–orbit coupling, as our own script fitted them to its levels and r²SCAN's", "program": "The DFT code and BoltzTraP2 26.3.1", "known_error": "In our only tests with gaps over 1 eV in r²SCAN, on three oxides and TiCoSb, whose gaps reach 2.2 eV, it fell short of all 14 measured coefficients, typically by a third."}, "notes": ["BoltzTraP2 interpolated the bands from 529 k-points that symmetry leaves distinct, and misses further points near the edges by about 1 meV.", "Each mass is that of one parabolic band with as many electrons and the same conductivity or Seebeck coefficient.", "The values without an axis are for grains of all orientations side by side. In so low a symmetry the axes are the conductivity's principal ones, which are found anew at each doping and temperature.", "While one sign of carrier conducts, the coefficient depends on how the relaxation time changes with energy, and not on its length. The second set of values has scattering in proportion to the density of states, which in doped crystals missed measurements by more, nearly always falling short, and sometimes had the wrong sign.", "The highest power factor is sought among the dopings of 10¹⁷ to 10²¹ per cm³ that give the coefficient the carriers' own sign, and leave the Fermi level within 0.5 eV of the gap.", "Doping only moves the Fermi level in the static crystal's bands, which is crude at 10²¹ per cm³. Phonon drag and polarons are left out, and whether the crystal can be so doped or so heated isn't calculated.", "The remaining notes are on the crystal's structure and ground state.", "The gap in r²SCAN+rVV10 is typically 20 to 30% too narrow, by our tests."], "values": {"net_doping_per_cm3": [1e+18, 1e+19, 1e+20, 1e+21], "seebeck_coefficient_microvolt_per_K": {"300 K": [-654, -456, -262, -88], "600 K": [-728, -530, -332, -139], "900 K": [-763, -565, -367, -169]}, "seebeck_coefficient_with_scattering_by_density_of_states_microvolt_per_K": {"300 K": [-604, -407, -223, -86], "600 K": [-710, -512, -317, -137], "900 K": [-754, -556, -358, -165]}, "seebeck_coefficient_by_axis_microvolt_per_K": {"best conducting": {"300 K": [-657, -459, -265, -88], "600 K": [-728, -530, -332, -139], "900 K": [-765, -567, -368, -172]}, "second": {"300 K": [-634, -437, -244, -79], "600 K": [-712, -514, -317, -148], "900 K": [-774, -576, -377, -176]}, "third": {"300 K": [-675, -477, -281, -97], "600 K": [-744, -545, -347, -128], "900 K": [-748, -550, -352, -155]}}, "conductivity_over_relaxation_time_1e18_per_ohm_m_s": {"300 K": [0.02, 0.2, 2.0, 19], "600 K": [0.019, 0.19, 1.9, 19], "900 K": [0.019, 0.19, 1.9, 19]}, "conductivity_over_relaxation_time_by_axis_1e18_per_ohm_m_s": {"best conducting": {"300 K": [0.032, 0.32, 3.2, 32], "600 K": [0.032, 0.32, 3.2, 32], "900 K": [0.032, 0.32, 3.2, 32]}, "second": {"300 K": [0.017, 0.16, 1.6, 13], "600 K": [0.014, 0.14, 1.4, 13], "900 K": [0.013, 0.13, 1.3, 14]}, "third": {"300 K": [0.011, 0.11, 1.1, 13], "600 K": [0.013, 0.13, 1.3, 13], "900 K": [0.013, 0.13, 1.3, 12]}}, "fermi_level_above_the_conduction_band_bottom_eV": {"300 K": [-0.13, -0.07, 0.0, 0.1], "600 K": [-0.31, -0.19, -0.07, 0.09], "900 K": [-0.51, -0.33, -0.15, 0.07]}, "conductivity_mass_in_electron_masses": {"300 K": [1.4, 1.4, 1.4, 1.5], "600 K": [1.4, 1.4, 1.4, 1.5], "900 K": [1.5, 1.5, 1.5, 1.5]}, "seebeck_mass_in_electron_masses": {"300 K": [3.5, 3.5, 3.5, 3.1], "600 K": [3.1, 3.1, 3.0, 2.7], "900 K": [2.7, 2.7, 2.7, 2.4]}, "highest_power_factor_over_relaxation_time_1e10_W_per_m_K2_s": {"300 K": 18, "600 K": 38, "900 K": 55}, "doping_at_that_power_factor_per_cm3": {"300 K": 4e+20, "600 K": 7e+20, "900 K": 1e+21}, "seebeck_coefficient_at_that_power_factor_microvolt_per_K": {"300 K": -154, "600 K": -164, "900 K": -173}, "gap_of_these_bands_eV": 2.18}, "structure": {"cell": {"a": 7.129, "b": 9.767, "c": 5.203, "beta": 113.86}, "sites": [["Au", "4e", 0, 0.0742, 0.25], ["B", "4e", 0, 0.4957, 0.25], ["S", "8f", 0.1489, 0.3944, 0.5882]], "relaxed_in": "r²SCAN+rVV10", "starting_structure": "a calculated one from the Alexandria database"}, "ground_state": {"method": "r²SCAN+rVV10", "program": "dft", "energy_above_hull_meV_per_atom": 74, "magnetic_order": "none"}, "notes_on_the_results": {"notes": ["The bands are r²SCAN's, corrected by a fit to HSE06's own levels at 57 k-points. Near the edges the fit misses a point that is left out of it by about 3 meV, on average.", "The bands have a gap of 2.18 eV, against a gap of 1.56 eV in r²SCAN with spin–orbit coupling.", "Within 0.3 eV of their bottom, the conduction bands have minima at the zone-boundary point k = (0.5, 0.5, −0.5) (2 valleys). Here k is in the reciprocal axes of the conventional cell. Valleys with a barrier of under 15 meV between them count as one."]}, "run_times": {"this_property": ["r²SCAN single point, 2 runs (8 atoms): 7 s (60 k-points) and 12 s (252 k-points) on 4 vCPUs (AMD EPYC).", "r²SCAN single point with band energies, 3 runs (8 atoms, 60 k-points): from 6 s (bands at 15 k-points) to 15 s (bands at 131 k-points) on 4 vCPUs (AMD EPYC), summing to 30 s.", "r²SCAN+SOC single point with band energies, 6 runs (8 atoms, 60 k-points): from 4 s (bands at 14 k-points) to 33 s (bands at 76 k-points) on 16 vCPUs (AMD EPYC), summing to 91 s.", "Gaussian-process model of a hybrid's correction to the bands, 3 runs: 1 to 2 s each on 4 vCPUs (AMD EPYC), summing to 5 s.", "HSE06+SOC single point with band energies, 2 runs (8 atoms, 36 k-points, light settings): 48 s (bands at 19 k-points) and 54 s (bands at 24 k-points) on 16 vCPUs (AMD EPYC).", "BoltzTraP2, band interpolation and Boltzmann transport (8 atoms, 4 bands, 529 irreducible k-points): 7 s on 4 vCPUs (Intel Xeon).", "BoltzTraP2, band interpolation and search for valleys (8 atoms, 4 bands, 529 irreducible k-points): 4 s on 4 vCPUs (AMD EPYC).", "Together these used 56 vCPU-minutes."]}}